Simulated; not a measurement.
{"formula": "KBaTaS4", "space_group": "P2_1/m", "property": "orbital make-up of the electronic states", "method": {"name": "r²SCAN+rVV10, with Löwdin's projections of the states", "program": "our DFT code", "known_error": "In our tests on 61 crystals, our DFT code and VASP agreed within 0.05 eV on a centre and 1 point on a share nine times in ten, but another choice of orbitals often changes a share by 10 to 60% of itself, and typically moves a centre by 0.1 eV, or by 0.3 for an early metal's d and 0.7 for a metal's p."}, "notes": ["Our DFT code projects the states on free atoms' orbitals, made orthogonal by Löwdin's method, and our own script averages over energy, so counts and shares are approximate.", "A shell's centre is the mean energy of the middle 80% of its filled states, over all its element's atoms, and its marks are the means around their 10% and 90% points. Its count includes its share of the bonds, so a formally empty shell has one too.", "Energies are from the valence-band top, and states are counted down to −17 eV. A shell may have gaps between its marks, so its centre is a mean and needn't be a level. Weight in a distant band can pull a mark far out, and the centre too.", "The shares of the highest filled and the lowest empty state are means over any states that are degenerate with them. Those within 0.3 eV can differ, since a flatter band nearby can outweigh that state.", "The rest of the states lies in shells that aren't named, such as most elements' outer s, or in no orbital, as between the atoms. Most metals' empty p shells aren't projected on, so their neighbours' counts and shares take in part of that weight.", "The empty d shell of Ba is projected on for the shares, and not for the counts.", "The d shell of Ba is wide enough to take in part of the neighbours' states, so its weight in the filled states can be too high.", "These states are calculated without spin–orbit coupling, which would split Ba 5p and Ta 5d.", "The remaining notes are on the crystal's structure and ground state.", "The gap in r²SCAN+rVV10 is typically 20 to 30% too narrow, by our tests."], "caution": "The crystal's structure or ground state is in some doubt; see the notes after the results.", "structure": {"cell": {"a": 7.168, "b": 6.889, "c": 8.779, "beta": 107.77}, "sites": [["K", "2e", 0.2077, 0.25, 0.4278], ["Ba", "2e", 0.2717, 0.25, 0.9485], ["Ta", "2e", 0.7057, 0.25, 0.7909], ["S", "2e", 0.8785, 0.25, 0.0563], ["S", "2e", 0.9086, 0.25, 0.637], ["S", "4f", 0.4993, 0.0081, 0.2581]], "relaxed_in": "r²SCAN+rVV10", "starting_structure": "a calculated one from the Alexandria database"}, "values": {"filled_shells": {"K 3p": {"electrons_per_atom": 6.0, "centre_eV": -12.67, "lower_mark_eV": -12.8, "upper_mark_eV": -12.4}, "Ba 5p": {"electrons_per_atom": 6.0, "centre_eV": -11.77, "lower_mark_eV": -12.4, "upper_mark_eV": -10.8}, "Ta 5d": {"electrons_per_atom": 3.7, "centre_eV": null, "lower_mark_eV": null, "upper_mark_eV": -1.6}, "S 3p": {"electrons_per_atom": 4.8, "centre_eV": -1.55, "lower_mark_eV": -2.8, "upper_mark_eV": -0.4}}, "shares_within_0.3_eV_of_the_valence_band_top_percent": {"S 3p": 94, "Ba 5d": 2, "Ta 5d": 1, "the rest": 3}, "shares_within_0.3_eV_of_the_conduction_band_bottom_percent": {"Ta 5d": 54, "S 3p": 20, "Ba 5d": 13, "the rest": 12}, "shares_of_the_highest_filled_state_percent": {"S 3p": 96, "Ba 5d": 1, "Ta 5d": 1, "the rest": 2}, "shares_of_the_lowest_empty_state_percent": {"Ta 5d": 59, "S 3p": 17, "Ba 5d": 12, "the rest": 12}}, "ground_state": {"method": "r²SCAN+rVV10", "program": "our DFT code", "energy_above_hull_meV_per_atom": 16, "magnetic_order": "none"}, "notes_on_the_results": {"notes": ["Part of Ta 5d lies far down, among the s bands, which pull its lower mark down to −8.5 eV, and can pull its centre too, which comes out at −2.58 eV, so neither is given as a value.", "The highest energy at which K 3p holds most of the states is −12.60 eV, and the next band begins 0.05 eV above that. The highest energy at which Ba 5p holds most of the states is −11.60 eV, with no empty range between that and the next filled states.", "The remaining notes are on the crystal's structure and ground state.", "The crystal lies 16 meV per atom above another structure of this formula, one built by analogy with a form of RbBaTaS₄, in space group Pnma."]}, "run_times": {"this_property": ["Our DFT code, r²SCAN+rVV10 single point with density of states, 2 runs (14 atoms, 48 k-points, 448-point k-mesh for the density of states): 29 to 47 s each on 16 vCPUs.", "Of these, the runs added for the analysis of the shells (methods run: r²SCAN+rVV10) used 13 vCPU-minutes.", "Of these, the runs added for the analysis of the band edges (methods run: r²SCAN+rVV10) used 7.7 vCPU-minutes.", "A calculation may also rest on runs that weren't added for it."]}}